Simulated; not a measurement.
{"formula": "CaAl12Si4O27", "space_group": "P-3", "property": "orbital make-up of the electronic states", "method": {"name": "r²SCAN, with Löwdin's projections of the states", "program": "our DFT code", "known_error": "In our tests on 61 crystals, our DFT code and VASP agreed within 0.05 eV on a centre and 1 point on a share nine times in ten, but another choice of orbitals often changes a share by 10 to 60% of itself, and typically moves a centre by 0.1 eV, or by 0.3 for an early metal's d and 0.7 for a metal's p."}, "notes": ["Our DFT code projects the states on free atoms' orbitals, made orthogonal by Löwdin's method, and our own script averages over energy, so counts and shares are approximate.", "A shell's centre is the mean energy of the middle 80% of its filled states, over all its element's atoms, and its marks are the means around their 10% and 90% points. Its count includes its share of the bonds, so a formally empty shell has one too.", "What a shell has below the lowest energy that is counted, as in the 2s bands of N, O and F, is left out, so its count can be short.", "Energies are from the valence-band top, and states are counted down to −12 eV. A shell may have gaps between its marks, so its centre is a mean and needn't be a level. Weight in a distant band can pull a mark far out, and the centre too.", "The shares of the highest filled and the lowest empty state are means over any states that are degenerate with them. Those within 0.3 eV can differ, since a flatter band nearby can outweigh that state.", "The empty d shell of Ca is projected on for the shares, and not for the counts.", "The d shell of Ca is wide enough to take in part of the neighbours' states, so its weight in the filled states can be too high.", "The remaining notes are on the crystal's structure and ground state.", "The measured crystal that matches it was made under high pressure, and may be only metastable at normal pressure.", "The gap in r²SCAN is typically 20 to 30% too narrow, by our tests."], "caution": "Some of these results are doubtful; see the notes after them.", "values": {"filled_shells": {"Al 3p": {"electrons_per_atom": 0.7, "centre_eV": -4.16, "lower_mark_eV": -6.5, "upper_mark_eV": -2.0}, "Si 3p": {"electrons_per_atom": 0.9, "centre_eV": -4.93, "lower_mark_eV": -6.6, "upper_mark_eV": -2.4}, "O 2p": {"electrons_per_atom": 5.2, "centre_eV": -2.97, "lower_mark_eV": -6.3, "upper_mark_eV": -0.6}}, "shares_within_0.3_eV_of_the_valence_band_top_percent": {"O 2p": 96, "Ca 3d": 1, "Al 3p": 1, "the rest": 2}, "shares_within_0.3_eV_of_the_conduction_band_bottom_percent": {"Ca 3d": 15, "Al 3p": 4, "O 2p": 3, "Si 3p": 1, "the rest": 78}, "shares_of_the_highest_filled_state_percent": {"O 2p": 97, "the rest": 2}, "shares_of_the_lowest_empty_state_percent": {"Ca 3d": 11, "Al 3p": 1, "O 2p": 1, "the rest": 86}}, "structure": {"cell": {"a": 7.232, "c": 8.61}, "sites": [["Ca", "1a", 0, 0, 0], ["Al", "6g", 0.0501, 0.2568, 0.3535], ["Al", "6g", 0.0859, 0.4532, 0.8652], ["Si", "2d", "1/3", "2/3", 0.1413], ["Si", "2d", "1/3", "2/3", 0.5535], ["O", "1b", 0, 0, 0.5], ["O", "2d", "1/3", "2/3", 0.7507], ["O", "6g", 0.045, 0.2252, 0.7587], ["O", "6g", 0.1039, 0.4918, 0.2383], ["O", "6g", 0.1551, 0.6984, 0.0008], ["O", "6g", 0.1648, 0.744, 0.5079]], "relaxed_in": "r²SCAN", "starting_structure": "a measured one from the Crystallography Open Database"}, "ground_state": {"method": "r²SCAN", "program": "our DFT code", "energy_above_hull_meV_per_atom": 27, "magnetic_order": "none"}, "notes_on_the_results": {"notes": ["The rest of the states lies in shells that aren't named, such as most elements' outer s, or in no orbital, as between the atoms. At the conduction-band bottom it is so large that the named shells are a poor description. Most metals' empty p shells aren't projected on, so their neighbours' counts and shares take in part of that weight."]}, "run_times": {"this_property": ["Our DFT code, r²SCAN single point with density of states, 2 runs (44 atoms, 48 k-points, 567-point k-mesh for the density of states): 40 to 76 s each on 16 vCPUs.", "Of these, the runs added for the analysis of the shells (methods run: r²SCAN) used 11 vCPU-minutes.", "Of these, the runs added for the analysis of the band edges (methods run: r²SCAN) used 20 vCPU-minutes.", "A calculation may also rest on runs that weren't added for it."]}}